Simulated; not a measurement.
{"formula": "Bi5Ga3Cl12", "space_group": "R-3c", "property": "electric field gradients and quadrupole couplings", "method": {"name": "r²SCAN+rVV10", "program": "dft", "known_error": "In our tests on 74 crystals, 83 quadrupole couplings of various elements lay typically 10% from the measured ones, and within 25% four times in five, though small ones can be far off."}, "notes": ["The gradients are for atoms at rest. Vzz is the tensor's principal value of largest size. A coupling is the size of eQVzz/h, for the isotope's tabulated quadrupole moment Q (Stone, IAEA, INDC(NDS)-0833, 2021, and for Bi arXiv:2503.19488). A site's number counts its element's sites in the structure's order. The gradients are calculated with harder PAW data than usual, which can change the gradients at elements other than Bi by about a tenth.", "Spin–orbit coupling is left out, which can move the gradients at and beside Bi. In our tests it moved some heavy elements' by next to nothing, and Bi's in Bi₂Se₃ by over half.", "The remaining notes are on the crystal's structure and ground state.", "A measured crystal that otherwise matches it is reported with a distortion to a lower symmetry, which the calculated one lacks.", "Without spin–orbit coupling, the gap in r²SCAN+rVV10 of a compound of Pb, Bi or Po can be far wider than the real one, as it is in PbTe and Bi₂Te₃.", "With spin–orbit coupling a gap in r²SCAN+rVV10 is usually too narrow, so it needn't be nearer the real one than the gap without."], "caution": "The crystal's structure or ground state is in some doubt; see the notes after the results.", "values": {"sites": {"Bi1": {"Vzz_1e21_V_per_m2": -26.8, "asymmetry": 0.0, "Vzz_axis": "along c", "isotope": "209Bi", "quadrupole_coupling_size_MHz": 273, "highest_NQR_line_MHz": 45.5}, "Bi2": {"Vzz_1e21_V_per_m2": -55.1, "asymmetry": 0.47, "Vzz_axis": "along c", "isotope": "209Bi", "quadrupole_coupling_size_MHz": 562, "highest_NQR_line_MHz": 91.9}, "Ga": {"Vzz_1e21_V_per_m2": 2.17, "asymmetry": 0.7, "isotope": "69Ga", "quadrupole_coupling_size_MHz": 8.99, "highest_NQR_line_MHz": 4.85}, "Cl1": {"Vzz_1e21_V_per_m2": 17.1, "asymmetry": 0.08, "isotope": "35Cl", "quadrupole_coupling_size_MHz": 33.8, "highest_NQR_line_MHz": 16.9}, "Cl2": {"Vzz_1e21_V_per_m2": 15.4, "asymmetry": 0.31, "isotope": "35Cl", "quadrupole_coupling_size_MHz": 30.4, "highest_NQR_line_MHz": 15.4}}}, "structure": {"cell": {"a": 11.753, "c": 29.934}, "sites": [["Bi", "12c", 0, 0, 0.1714], ["Bi", "18e", 0.1606, 0, 0.25], ["Ga", "18e", 0.5256, 0, 0.25], ["Cl", "36f", 0.0046, 0.4226, 0.1902], ["Cl", "36f", 0.0558, 0.2169, 0.4095]], "relaxed_in": "r²SCAN+rVV10", "starting_structure": "a calculated one from the Materials Project"}, "ground_state": {"method": "r²SCAN+rVV10", "program": "dft", "energy_above_hull_meV_per_atom": 0, "magnetic_order": "none"}, "notes_on_the_results": {"notes": ["By Löwdin's projections, Bi1's p orbital along the axis of Vzz holds 0.90 electrons, and the two across it 0.83 each on average; Bi2's p orbital along the axis of Vzz holds 1.01 electrons, and the two across it 0.85 each on average. These counts move charge from anions to cations, so they compare only between sites with like neighbours, and to about 0.03 electron. In our tests an imbalance of under 0.2 electron followed the gradient poorly.", "The remaining notes are on the crystal's structure and ground state.", "The ground state's band edges weren't searched for again with spin–orbit coupling, so its gap with that may be too wide."]}, "run_times": {"this_property": ["r²SCAN+rVV10 single point with electric field gradients (40 atoms, 50 k-points, 800 eV cutoff): 3.9 min on 16 vCPUs (Intel Xeon).", "r²SCAN+rVV10 single point (40 atoms, 50 k-points): 38 s on 16 vCPUs (AMD EPYC).", "Together these used 72 vCPU-minutes."]}}